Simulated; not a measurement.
{"formula": "Sr2(NO3)(OH)3", "space_group": "P-62m", "property": "point defect", "of": {"defect": "C on O's site", "site_is_one_of": [["O", "3f", 0.8102, 0, 0], ["O", "3g", 0.4543, 0, 0.5]]}, "method": {"name": "r²SCAN supercell at one k-point, searched from several starting structures in PBEsol, corrected for its size, and set against HSE06's band edges", "program": "VASP 6.6.1, with our DFT code for the band edges and the permittivity, and pydefect 0.10.1 for the correction", "known_error": "Twenty-four acceptors' levels were 0.26 eV from measured ones on average, and mostly too deep; formation energies were 0.5 eV off for Schottky and Frenkel pairs, nearly all in halides, and a like calculation of neutral oxygen vacancies was 0.8 eV off."}, "notes": ["Charges from +2 to −2 were calculated, in a supercell of 72 atoms whose images lie 9.7 Å apart. There, at one mean-value k-point, away from Γ, VASP relaxed 18 defect structures with PBEsol, and then, with r²SCAN, the best at each charge that the defect held. A relaxation stops, often at its first step in the second functional, once it is predicted to gain under 4 meV more in the first or 8 meV in the second, and that gain is counted. One that runs out of steps may have up to 50 meV left. The size correction (after Kumagai and Oba) uses a static permittivity of 7.8 to 8.8 by axis.", "Only the nearest neighbours are listed, so longer bonds may be left out.", "The remaining notes are on the crystal's structure and ground state.", "The gap in r²SCAN is typically 20 to 30% too narrow, by our tests."], "caution": "Some of these results are doubtful; see the notes after them.", "structure": {"cell": {"a": 6.596, "c": 3.555}, "sites": [["Sr", "2c", "1/3", "2/3", 0], ["N", "1a", 0, 0, 0], ["H", "3g", 0.3082, 0, 0.5], ["O", "3f", 0.8102, 0, 0], ["O", "3g", 0.4543, 0, 0.5]], "relaxed_in": "r²SCAN", "starting_structure": "a measured one from the Crystallography Open Database"}, "values": {"stable_charges": null, "transition_levels": null, "formation_energy_with_fermi_level_at_valence_band_top_eV": null, "formation_energy_with_fermi_level_in_mid_gap_eV": null}, "ground_state": {"method": "r²SCAN", "program": "our DFT code", "energy_above_hull_meV_per_atom": 0, "magnetic_order": "none"}, "notes_on_the_results": {"notes": ["The band edges are HSE06's, by our DFT code, 4.7 eV apart. Aligned by the mean electrostatic potential, HSE06's valence-band top lies 0.85 eV below r²SCAN's, and its conduction-band bottom 0.59 eV above r²SCAN's, whose gap is 3.30 eV with the supercell's settings. Unless it is said below, a deep level stays put while those edges move, so its depth changes by that edge's shift.", "The defect's levels aren't settled, since at a charge of +2 and 0 a run didn't finish or didn't settle.", "The study goes on without counting those runs of the defect, so none of the numbers below is settled. As the Fermi level rises through the gap, the defect's charge goes from +2 to 0, then −1. (+2/0) lies 0.78 eV above the valence-band top and 3.97 eV below the conduction-band bottom. It takes more than one electron at once (negative U), and there the charge +1 lies 0.55 eV higher. (0/−1) lies 1.82 eV above the valence-band top and 2.93 eV below the conduction-band bottom.", "At a charge of −1, with one unpaired electron and 72% of the atoms' spin on one N, it has 2 O at 1.30 Å and 1 N at 1.32 Å, where O had 1 N at 1.25 Å, and lies 1.4 Å off the site, and one N atom has moved 1.2 Å towards the defect's site. At a charge of 0, it has 2 O at 1.22 to 1.35 Å and 1 N at 1.29 Å, where O had 1 N at 1.25 Å, and lies 1.4 Å off the site, and one N atom has moved 1.1 Å towards the defect's site. At a charge of +2, it has 1 O at 1.15 Å, where O had 1 N at 1.25 Å (of which 1 N is now 2.40 Å away), and lies 1.2 Å off the site, and one N atom has moved 1.5 Å off its site.", "Formation energy, not settled: 5.88 eV with the Fermi level in mid-gap (4.88 eV at the valence-band top and 3.51 eV at the conduction-band bottom), with chemical potentials, counted from the elements at 0 K, of −5.15 eV for C and −0.61 eV for O, in equilibrium with N₂ gas at 1000 K and 1 bar, solid Sr(OH)₂ from the Materials Project, solid SrO from the Materials Project and solid SrCO₃ from the Materials Project. By these energies the crystal can't form from H₂, N₂ and O₂ at 1000 K and 1 bar (−0.71 eV for H, −1.03 eV for N and −1.10 eV for O), so the growth that needs the least of those gases is taken, whether or not it is the best.", "At a charge of 0 the defect can capture an electron from the conduction-band bottom, which frees 2.93 eV. Its luminescence isn't settled, since the run at a charge of −1 with the atoms held didn't finish.", "At a charge of +2 and 0 at least one starting structure didn't settle, or rearranged the whole cell, and is left out. It didn't settle on every site, so a lower one may have been missed. Not every starting structure settled in the search for a distortion that traps a hole at a charge of −2, so a lower state at a charge of −1 may have been missed.", "These further numbers aren't settled. At a charge of −1 the search for a trapped hole found one that is bound by 4.18 eV, but its level reached the gap's other edge, where this method can't follow it. The distortion that traps the hole costs 0.48 eV, so that its light would peak at 0.09 eV."]}, "run_times": {"this_property": ["Our DFT code, r²SCAN single point (12 atoms, 112 k-points): 6 s on 4 vCPUs (AMD EPYC).", "Our DFT code, HSE06 single point with band energies (12 atoms, 54 k-points, bands at 2 k-points): 23 s on 16 vCPUs (AMD EPYC).", "Our DFT code, r²SCAN single point with band energies (12 atoms, 200 k-points, bands at 4 k-points): 7 s on 4 vCPUs (AMD EPYC).", "Our DFT code, r²SCAN DFPT Γ-point phonons, permittivity and Born charges with their ground state (12 atoms, 112 k-points, further k-points of its own for the field's response): 17 s on 16 vCPUs (AMD EPYC).", "pydefect, finite-size charge corrections, 26 runs: 2 to 3 s each on 4 vCPUs, summing to 63 s.", "Its runs, timed or not, include those on the perfect crystal, and any on an element, but not those behind its hull of competing phases."]}}